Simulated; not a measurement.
{"formula": "Ag3GaS3", "space_group": "P2_1/c", "property": "electric field gradients and quadrupole couplings", "method": {"name": "r²SCAN", "program": "dft", "known_error": "In our tests on 74 crystals, 83 quadrupole couplings of various elements lay typically 10% from the measured ones, and within 25% four times in five, though small ones can be far off."}, "notes": ["The gradients are for atoms at rest. Vzz is the tensor's principal value of largest size. A coupling is the size of eQVzz/h, for the isotope's tabulated quadrupole moment Q (Stone, IAEA, INDC(NDS)-0833, 2021). A site's number counts its element's sites in the structure's order.", "The remaining notes are on the crystal's structure and ground state.", "r²SCAN puts Cu's and Ag's filled d levels too high, so such a compound's gap is typically 0.6 to 1.1 eV too narrow, and can close."], "caution": "Some of these results are doubtful; see the notes after them.", "structure": {"cell": {"a": 6.451, "b": 6.618, "c": 13.505, "beta": 92.27}, "sites": [["Ag", "4e", 0.0391, 0.1109, 0.1936], ["Ag", "4e", 0.3164, 0.06, 0.917], ["Ag", "4e", 0.3461, 0.6831, 0.7988], ["Ga", "4e", 0.1509, 0.5973, 0.0789], ["S", "4e", 0.2099, 0.0579, 0.4296], ["S", "4e", 0.267, 0.0665, 0.72], ["S", "4e", 0.27, 0.5864, 0.5859]], "relaxed_in": "r²SCAN", "starting_structure": "a calculated one from the Alexandria database"}, "values": {"sites": {"Ag1": {"Vzz_1e21_V_per_m2": 13.4, "asymmetry": 0.18}, "Ag2": {"Vzz_1e21_V_per_m2": -4.83, "asymmetry": 0.79}, "Ag3": {"Vzz_1e21_V_per_m2": 7.75, "asymmetry": 0.2}, "Ga": {"Vzz_1e21_V_per_m2": 4.29, "asymmetry": 0.94, "Vzz_axis": "at 86° to its shortest bond (to S)", "isotope": "69Ga", "quadrupole_coupling_size_MHz": 17.7, "highest_NQR_line_MHz": 10.1}, "S1": {"Vzz_1e21_V_per_m2": -5.31, "asymmetry": 0.39, "isotope": "33S", "quadrupole_coupling_size_MHz": 8.92, "highest_NQR_line_MHz": 4.57}, "S2": {"Vzz_1e21_V_per_m2": -5.48, "asymmetry": 0.87, "isotope": "33S", "quadrupole_coupling_size_MHz": 9.19, "highest_NQR_line_MHz": 5.14}, "S3": {"Vzz_1e21_V_per_m2": -6.58, "asymmetry": 0.8, "isotope": "33S", "quadrupole_coupling_size_MHz": 11.0, "highest_NQR_line_MHz": 6.09}}}, "ground_state": {"method": "r²SCAN", "program": "dft", "energy_above_hull_meV_per_atom": 39, "magnetic_order": "none"}, "notes_on_the_results": {"notes": ["By Löwdin's projections, Ga's p orbital along the axis of Vzz holds 0.56 electrons, and the two across it 0.58 each on average. These counts move charge from anions to cations, so they compare only between sites with like neighbours, and to about 0.03 electron. In our tests an imbalance of under 0.2 electron followed the gradient poorly.", "Where the asymmetry is near 1, Vzz's sign and axis say little."]}, "run_times": {"this_property": ["r²SCAN single point with electric field gradients (28 atoms, 64 k-points): 23 s on 16 vCPUs (AMD EPYC).", "r²SCAN single point (28 atoms, 64 k-points): 30 s on 16 vCPUs (AMD EPYC).", "Together these used 14 vCPU-minutes."]}}